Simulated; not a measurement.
{"formula": "Cd2FeSbO6", "space_group": "R3", "property": "effective masses", "method": {"name": "r²SCAN+U without spin–orbit coupling or phonons, as the bare bands' conductivity masses, averaged over each edge's carriers at 300 K", "program": "The DFT code and BoltzTraP2 26.3.1"}, "notes": ["A carrier's mass is the harmonic mean over directions.", "The distance to the next band is the least at one k-point, among the states within 0.1 eV of the edge.", "The masses are averaged over magnetic domains.", "The moments are held in their order, which a real crystal may have lost at 300 K. Another order, even of nearly the same energy, can halve or double a heavy mass.", "These masses can depend strongly on the U, and with the same U two codes differed by a quarter in one of our tests. Real carriers in such a crystal may hop as small polarons, which are left out.", "The remaining notes are on the crystal's structure and ground state.", "In our tests on oxides, the gap in r²SCAN with a U missed measured ones by 0.5 eV on average, and was about as often too wide as too narrow.", "r²SCAN+U can choose the wrong magnetic order, or give one to a crystal that really has none."], "caution": "Some of these results are doubtful; see the notes after them.", "structure": {"cell": {"a": 5.355, "c": 14.949}, "sites": [["Cd", "3a", 0, 0, 0], ["Cd", "3a", 0, 0, 0.2687], ["Fe", "3a", 0, 0, 0.4789], ["Sb", "3a", 0, 0, 0.7892], ["O", "9b", 0.0103, 0.623, 0.0563], ["O", "9b", 0.0544, 0.3557, 0.5394]], "relaxed_in": "r²SCAN+U (U = 2.5 eV on Fe)", "starting_structure": "a calculated one, made by putting other elements into a structure from the Materials Project or the Crystallography Open Database and relaxing it with the learned potential PET-OMat"}, "values": {"electron_mass_mₑ": 0.29, "electron_masses_by_direction_mₑ": {"in the ab plane": 0.29, "along c": 0.3}, "electron_density_of_states_mass_mₑ": 0.28, "effective_density_of_conduction_states_at_300_K_per_cm3": 3.8e+18, "distance_to_the_next_conduction_band_of_its_spin_eV": 0.9, "hole_mass_mₑ": 5.7, "hole_masses_by_direction_mₑ": {"in the ab plane": 5.4, "along c": 6.5}, "hole_density_of_states_mass_mₑ": 7.5, "effective_density_of_valence_states_at_300_K_per_cm3": 5.1e+20, "distance_to_the_next_valence_band_of_its_spin_eV": 0.05}, "ground_state": {"method": "r²SCAN+U", "program": "dft", "energy_above_hull_meV_per_atom": 0, "magnetic_order": "antiferromagnetic"}, "notes_on_the_results": {"notes": ["The magnetic cell is twice as large as the crystal's primitive cell. That folds the bands, so the next band can be the same one, brought from another wavevector."], "on_the_method": {"known_error": "We have no test on magnets or on bands as narrow as its holes', whose masses depend strongly on the functional and the U, and whose real carriers often hop as small polarons."}}, "run_times": {"this_property": ["r²SCAN+U single point with band energies, 6 runs (20 atoms, 200 k-points, spin-polarised): from 26 s (bands at 1 k-point) to 2.9 min (bands at 320 k-points) on 16 vCPUs, summing to 8.9 min.", "BoltzTraP2, band interpolation and Boltzmann transport (20 atoms, 6 bands, 546 irreducible k-points): 7 s on 4 vCPUs (Intel Xeon).", "Together these used 2.4 vCPU-hours."]}}